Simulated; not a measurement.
{"formula": "NiPd2Te4", "space_group": "C2/m", "property": "optical response and colour of a metal", "method": {"name": "r²SCAN", "program": "dft", "known_error": "In our tests on 21 metals, its reflectance near 633 nm missed the measured one by 4 percentage points in the median, but by 19 to 28 in copper, TiN and AuAl₂, and in an earlier test by 38 in VN."}, "notes": ["The spectrum is that of independent particles, without local fields or spin–orbit coupling. The free electrons' damping isn't calculated, but taken as 0.1 eV. The transitions between bands are smeared by 0.1 eV, and their lifetimes, which would smooth peaks and dips, are left out.", "A reflectance is a flat surface's at normal incidence, and the colour is that of its mirror reflection in daylight. They and ε are means over polarisations. The film is free-standing and has that mean ε, and the sunlight is AM1.5G. The sphere is far smaller than the wavelength, and a value for a range is a mean over photon energy.", "The lowest plasmon is taken as the first energy at which ε₁ rises through zero with an ε₂ under 2, or under 5 if that zero is sharp. The strongest peak of energy loss can lie far higher. Over 8 eV ε₁ often grazes zero, so the plasmon can be many eV wide, and another zero could have counted. Its energy hasn't been tested against measurement."], "values": {"unscreened_plasma_energy_of_free_electrons_eV": 4.41, "least_unscreened_plasma_energy_over_polarisations_eV": 3.89, "polarisation_of_plasmon_and_onset": "in the direction in which the crystal conducts best", "lowest_plasmon_eV": 17.78, "interband_onset_eV": null, "reflectance_percent": {"450 nm": 59, "550 nm": 67, "633 nm": 69, "650 nm": 70}, "permittivity_at_633_nm": {"ε1": -12, "ε2": 16}, "interband_ε2": {"0.5 eV": 134, "0.75 eV": 81, "1 eV": 51, "1.25 eV": 33, "1.5 eV": 23, "2 eV": 15, "3 eV": 7.9, "5 eV": 5.2}, "plasmonic_quality_−ε1/ε2_at_633_nm": 0.78, "colour_CIELAB": {"L*": 85, "a*": 0, "b*": 7, "C*": 7}, "sunlight_absorbed_by_an_opaque_piece_percent": 29, "daylight_through_a_10_nm_film_percent": 29, "width_of_hyperbolic_range_eV": 0.0, "absorption_of_a_small_sphere_in_water_um2_per_um3": {"400 to 700 nm": 22, "700 to 1350 nm": 3.4}, "mean_interband_ε2_from_800_to_2500_nm": 59}, "structure": {"cell": {"a": 12.935, "b": 4.111, "c": 6.981, "beta": 122.87}, "sites": [["Ni", "2a", 0, 0, 0], ["Pd", "4i", 0.2583, 0, 0.244], ["Te", "4i", 0.1109, 0, 0.7743], ["Te", "4i", 0.3749, 0, 0.718]], "relaxed_in": "r²SCAN", "starting_structure": "a calculated one from the Alexandria database"}, "ground_state": {"method": "r²SCAN", "program": "dft", "energy_above_hull_meV_per_atom": 34, "magnetic_order": "none"}, "notes_on_the_results": {"notes": ["The free electrons' plasma energy is 4.41 eV (5.1 nearly perpendicular to the ab plane, 4.1 along b and 3.9 at 3° from a). The plasmon is given for light polarised in the direction in which the crystal conducts best. That polarisation's ε₁ first rises through zero at 5.40 eV, but with an ε₂ of 4.7 that is too damped to count as a plasmon. With such a loss a zero counts only if its width is under a fifth of its energy, and this one's width is more than that energy. The lowest zero that is sharp, or has little loss, is the plasmon at 17.78 eV.", "For light polarised in the direction in which the crystal conducts best, the ε₂ of the transitions between bands is already over 1 at 0.3 eV, the lowest energy that is looked at, so no onset is given. A clear window, in which it stays under 1 just above the plasmon, is looked for only where the plasmon lies under 5 eV.", "At 633 nm, depending on the polarisation, the reflectance runs from 66 to 75%, a contrast of 9 points.", "The absorption of a small sphere of it in water has no strong, clear peak between 0.5 and 5 eV, but rises to 78 μm² per μm³ by 5 eV. The sphere's plasmon needs ε₁ near −3.5 and a small ε₂.", "From 4.11 eV to 6.31 eV, ε₁ is negative for one polarisation and positive for another, and that is the widest of several such stretches. But to count as hyperbolic it has to be larger in size than ε₂ in both, and no such range is 0.05 eV wide. Within that stretch it comes nearest at 4.84 eV, where ε is −2.6 + 5.4i perpendicular to the bc plane and 1.0 + 5.5i along b."]}, "run_times": {"this_property": ["r²SCAN single point with independent-particle optics (7 atoms, 384 k-points, 96-point k-mesh for the optics, 121 bands, k·p interpolation between the k-points): 1.9 min on 4 vCPUs (AMD EPYC)."]}}